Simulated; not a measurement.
{"formula": "TiNbSn2Sb2", "space_group": "P4mm", "property": "Bader charges", "method": {"name": "r²SCAN, with Bader's analysis of the density", "program": "our DFT code", "known_error": "In our tests on over 100 crystals, our DFT code's and VASP's mean charges of an element differed by 0.01 e in the median, and by about 0.3 e at most, in perchlorates, where our DFT code's match a calculation with all the electrons."}, "notes": ["Sites are numbered by element in the order of the structure's list, and are given only where an element's atoms differ by 0.05 e or more.", "A Bader charge is not an oxidation state: in a salt it's usually smaller, and in an alloy it also counts how the atoms share the space.", "Our own script averages the atoms' charges, and gives any maximum of the density on a bond between two like atoms of a non-metal or metalloid to those atoms.", "Electrons between the atoms, as in an electride, count as an atom's unless the density has a maximum there.", "The values leave out spin–orbit coupling.", "The remaining notes are on the crystal's structure and ground state.", "r²SCAN puts grey tin, the reference for Sn, about 0.1 eV per atom too far below white tin, the metal (against the real difference in Mehl et al., arXiv:2010.07168). So a metal's formation energy can be about 0.1 eV too high for each Sn atom, as our fit to measured intermetallics also finds, with a wide scatter. That changes its energy above the hull only where elemental Sn is a competing phase."], "structure": {"cell": {"a": 3.949, "c": 8.426}, "sites": [["Ti", "1a", 0, 0, 0], ["Nb", "1b", 0.5, 0.5, 0.4733], ["Sn", "2c", 0.5, 0, 0.7369], ["Sb", "1a", 0, 0, 0.3443], ["Sb", "1b", 0.5, 0.5, 0.1213]], "relaxed_in": "r²SCAN", "starting_structure": "a calculated one from the Open Quantum Materials Database"}, "values": {"mean_charges_e": {"Ti": 1.25, "Nb": 0.89, "Sn": -0.37, "Sb": -0.7}, "charges_of_unlike_sites_e": {"Sb1": -0.64, "Sb2": -0.76}, "mean_basin_volumes_Å3": {"Ti": 12.1, "Nb": 17.0, "Sn": 22.9, "Sb": 28.3}}, "ground_state": {"method": "r²SCAN", "program": "our DFT code", "energy_above_hull_meV_per_atom": 96, "magnetic_order": "none"}, "run_times": {"this_property": ["Our DFT code, r²SCAN single point with Bader charges (6 atoms, 648 k-points): 30 s on 4 vCPUs (Intel Xeon)."]}}